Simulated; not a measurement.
{"formula": "LaTiO2N", "space_group": "P1", "property": "spin–orbit splittings at the band edges", "method": {"name": "r²SCAN with spin–orbit coupling", "program": "dft", "known_error": "In our tests on 11 semiconductors with no atom heavier than tellurium, r²SCAN's split-off energies were typically 5% under the measured ones (in Carrier and Wei, arXiv:cond-mat/0403409), while its gaps are usually too narrow, and its spin splittings have had only one test against measurement (Sakano et al., arXiv:1205.3005)."}, "notes": ["The bands, and so the gap, were made self-consistent with spin–orbit coupling, with no atom moved.", "Coordinates of k are in the reciprocal axes of the conventional cell."], "structure": {"cell": {"a": 5.589, "b": 5.604, "c": 7.863, "alpha": 89.87, "beta": 89.88, "gamma": 88.98}, "sites": [["La", "1a", 0, 0, 0], ["La", "1a", 0.0037, 0.9974, 0.4745], ["La", "1a", 0.495, 0.4955, 0.4725], ["La", "1a", 0.4972, 0.4913, 0.0036], ["Ti", "1a", -0.0016, 0.5002, 0.7458], ["Ti", "1a", 0.5023, 0.9956, 0.7341], ["Ti", "1a", 0.5106, 0.9865, 0.2393], ["Ti", "1a", 0.9926, 0.5045, 0.2356], ["O", "1a", 0.0514, 0.4282, 0.4814], ["O", "1a", 0.2447, 0.757, 0.7124], ["O", "1a", 0.2471, 0.229, 0.183], ["O", "1a", 0.2711, 0.2499, 0.7762], ["O", "1a", 0.4622, 0.0512, 0.4854], ["O", "1a", 0.5413, 0.9355, 0.9708], ["O", "1a", 0.7419, 0.7328, 0.6766], ["O", "1a", 0.7669, 0.2232, 0.7341], ["N", "1a", 0.2648, 0.7326, 0.2385], ["N", "1a", 0.743, 0.2484, 0.2198], ["N", "1a", 0.7603, 0.7512, 0.279], ["N", "1a", 0.9696, 0.5432, 0.9729]], "relaxed_in": "r²SCAN", "starting_structure": "a calculated one from the Alexandria database"}, "values": {"r²SCAN_gap_without_the_coupling_eV": 0.69, "r²SCAN_gap_with_the_coupling_eV": 0.69, "valence_top_at": "zone-boundary point k = (0, 0, 0.5)", "conduction_bottom_at": "zone-boundary point k = (0, 0, 0.5)", "valence_spin_splitting_meV": 0, "valence_spin_splitting_coefficient_α_eV_Å": "under 0.05", "conduction_spin_splitting_meV": 0, "conduction_spin_splitting_coefficient_α_eV_Å": "under 0.05"}, "ground_state": {"method": "r²SCAN", "program": "dft", "energy_above_hull_meV_per_atom": 28, "magnetic_order": "none"}, "notes_on_the_results": {"notes": ["Without the coupling, neither edge is a threefold level that lies clear of the other bands, so no split-off energy is given.", "Spins at the valence edge: the band's two branches lie within 1 meV of each other. Near the zone-boundary point k = (0, 0, 0.5) they have no splitting that is linear in k, or one with a coefficient under 0.05 eV Å. The fit gives about 0.025, which is too small to be resolved here.", "Spins at the conduction edge: the band's two branches lie within 1 meV of each other. Near the zone-boundary point k = (0, 0, 0.5) they have no splitting that is linear in k, or one with a coefficient under 0.05 eV Å. The fit gives about 0.017, which is too small to be resolved here.", "The remaining notes are on the crystal's structure and ground state.", "The crystal lies 28 meV per atom above another structure of this formula, one from the Materials Project in space group I2_12_12_1.", "At its size, the gap in r²SCAN is typically 20 to 40% too narrow, by our tests, and can be under half the real one."]}, "run_times": {"this_property": ["r²SCAN+SOC single point with band energies (20 atoms, 64 k-points, with a search for the band edges over many further k-points): 3.1 min on 16 vCPUs (Intel Xeon)."]}}